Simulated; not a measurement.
{"film": "amorphous In–Ga–Zn oxide (In:Ga:Zn = 1:2:1)", "defect": "an oxygen vacancy", "method": "Plane-wave PAW DFT in VASP 6.6.1, with the potentials In_d, Ga_d_GW, Zn, O and H, at 450 eV, in a periodic amorphous cell of about 72 metal atoms, made self-consistent at the one k-point (¼, ¼, ¼). Each run begins with a rough one in PBEsol, which in a charged cell gives a BRMIX warning, as it starts from neutral atoms. Every run is a single point at a structure that r²SCAN relaxed in our DFT code, in a cell that a learned potential had quenched. A defect's structure is a minimum from a search about one site. It needn't be the lowest there, nor its charge the stable one. The cell has one defect for about 100 O, and a uniform background cancels any charge. Its O are matched to the perfect film's by the least movement, which also names any vacant site, and a distance from the defect is from the nearest of that site and its H. r²SCAN and LAK are meta-GGAs, and HSE06 is a screened hybrid. A shift is a core electron's binding energy, as XPS sees it, less its element's mean in the perfect cell. An initial-state shift has no hole, and is that of the depth of r²SCAN's 1s level, for the metals too. A shift with the hole comes from the cost in total energy of taking an electron from one atom's O 1s, In 3d, Ga 2p or Zn 2p shell and out of the cell, while the valence electrons relax, without spin, and the atoms and the other core electrons are held. That cost less the 1s level's depth is set against its mean over eight O, or two atoms of that metal, drawn at random from the perfect cell, and the difference is added to the initial-state shift. A defect's cell is aligned with the perfect one on the levels of the half of the atoms that lie furthest from the defect. The atoms described are any hydroxyl's O, the nearest metal to any H on metal and, where electrons are trapped, the nearby metal or pair of metals whose spheres gain most s electrons in r²SCAN. Beside an H, those must also match the metals that hold the electrons in our DFT code. If that leaves no O or no metal, the most changed one is added, which is that within 4 Å whose 1s level the defect moves most, up or down. In, Ga and Zn count as bonded to O within 2.65, 2.35 and 2.5 Å, and to H within 2.45, 2.2 and 2.25, and H to O within 1.3.", "film's_making": "The film is modelled by 8 cubic, periodic and stoichiometric cells of 171 atoms, with no surface and no hydrogen of their own. A learned potential cooled each from a melt, at 10 K/ps from 1,900 to 700 K, at no pressure. r²SCAN relaxed the cells to zero pressure, though a cube keeps a shear stress of about 1 GPa, and aged them: it put a vacancy (neutral, and +2) or a proton at each O, or a hydride beside each metal atom, relaxed, undid that and relaxed again, and kept any form that was over 0.04 eV lower with no O–O or metal–metal bond. A wider search can still find lower ones. A sputtered or ALD film isn't made so, and its structure may differ.", "known_errors": "An initial-state shift can have the wrong sign beside a defect: in our first 450 or so defects, r²SCAN's hole added 0.4 to 1.0 eV at a hydroxyl, and took 0.3 to 1.0 eV from a metal with trapped electrons, 0.2 ± 0.1 from a hydride's metal and 0.1 ± 0.2 from an O beside a vacancy. Beside a charged defect that was alone, with no free carriers, the shifts would be roughly 0.2 eV higher for each positive charge and lower for each negative one, which can be 100% of them, and that isn't added. The few drawn atoms leave the zero of the shifts with a hole unsure by about 0.04 eV, or 8% of a shift of 0.5 eV. In five defects' cells, a cutoff of 600 eV or four k-points moved r²SCAN's shifts by at most 0.01 eV, or 2% of their mean size. Between gases, such shifts were within about 5% of those of PySCF with all electrons, though each metal had only two or three gases. No larger cell was tried, and no second code has repeated a film.", "lab_check": "Against hydroxyls' measured O 1s shifts in eight crystalline hydroxides and oxyhydroxides, r²SCAN's were 14% (0.16 eV) off on average, mostly too small, which passes our bar of 25%. LAK's and HSE06's were 12% off. In amorphous InGaZnO₄, ZnGa₂O₄ and ZnAl₂O₄, seven separations of O 1s from a metal's line, less the same in that metal's own oxide, were 92% (0.23 eV) off in r²SCAN, which misses that bar, though the sources themselves scatter by 0.1 to 0.3 eV. The shifts of metal–metal bonds in GaSe and InSe had the right sign and were 33% too small, but are too few for a test. No shift at a vacancy or a hydride was checked.", "series": "XPS shifts: oxygen vacancies in amorphous In–Ga–Zn oxide (In:Ga:Zn = 1:2:1)", "cell": {"name": "cell 1, site 132", "atoms_with_no_defect": "In18 Ga36 Zn18 O99", "side_Å": 12.86, "film's_density_g/cm³": 5.66}, "charge": "+2", "metals_about_the_vacant_site_in_the_perfect_film": "Ga2Zn", "atoms_within_4_Å_of_the_defect_or_described_below,_by_their_numbers_in_this_cell,_xyz_in_Å": "the vacant site: 0.00 0.00 0.00; O 88: 0.55 1.74 -0.50; Zn 63: 1.90 0.39 -1.11; Ga 26: -1.30 1.66 -0.83; Ga 25: 0.16 -2.10 0.95; O 72: 1.62 -1.67 -0.15; O 116: -0.19 -0.89 2.33; O 81: -1.39 0.61 -2.32; O 113: -1.50 -2.46 0.18; Ga 19: 0.19 0.84 2.90; O 160: -2.85 1.17 0.04; Ga 32: 1.32 2.84 0.85; O 86: 1.68 1.71 2.24; O 154: -1.30 1.84 2.46; O 90: 1.91 -0.63 -2.78; O 143: -0.23 -2.42 -2.65; Zn 66: -2.96 0.92 2.00; Ga 46: -1.65 -2.97 -1.63; In 4: 1.72 -2.72 -2.04; Ga 53: -3.02 -0.28 -2.46; O 100: 3.00 -1.24 2.20; O 74: 3.78 0.71 -0.76", "atoms": [{"line": "O 1s of atom 72", "is": "the most changed O within 4 Å", "neighbours_(and_how_many_O_each_metal_has)": "Ga at 1.88 Å (4 O), Ga at 1.94 Å (4 O), In at 2.16 Å (5 O), Zn at 2.29 Å (4 O)", "from_the_defect_Å": 2.33, "in_the_perfect_film": "Ga at 1.84 Å (4 O), Ga at 1.93 Å (5 O), In at 2.10 Å (5 O), Zn at 2.30 Å (5 O)", "moved_from_there_Å": 0.23, "initial-state_shift_in_r²SCAN_eV": 1.05, "of_which_the_change_from_the_perfect_film_eV": 0.88, "shift_with_the_hole_eV": {"r²SCAN": 0.95, "LAK": 0.95, "HSE06": 0.99}}, {"line": "Ga 2p of atom 25", "is": "the most changed metal within 4 Å", "neighbours": "O at 1.86, 1.87, 1.87 and 1.88 Å; nearest metal Ga at 2.88 Å", "from_the_defect_Å": 2.31, "in_the_perfect_film": "O at 1.87, 1.88, 1.92, 1.93 and 2.17 Å; nearest metal Ga at 3.00 Å", "moved_from_there_Å": 0.45, "initial-state_shift_in_r²SCAN_eV": 0.59, "of_which_the_change_from_the_perfect_film_eV": 0.69, "shift_with_the_hole_eV": {"r²SCAN": 0.59, "LAK": 0.6, "HSE06": 0.61}}], "other_atoms_within_4_Å": {"columns": "the atom (and its neighbours), its distance from the defect in Å, its initial-state shift in r²SCAN, and the change in that from the perfect film, in eV", "rows": ["O 88 (Ga2Zn, was InGa2Zn) 1.89 1.02 0.87", "Zn 63 (4 O, was 5 O) 2.24 0.54 0.67", "Ga 26 (4 O, was 5 O) 2.27 0.56 0.60", "O 116 (Ga3) 2.50 0.41 0.55", "O 81 (InGa2) 2.78 0.13 0.33", "O 113 (InGa2) 2.89 0.76 0.43", "Ga 19 (4 O) 3.02 -0.03 0.15", "O 160 (Ga2Zn) 3.08 0.24 0.36", "Ga 32 (4 O) 3.24 0.10 0.19", "O 86 (Ga2Zn) 3.28 0.10 0.00", "O 154 (Ga2Zn) 3.34 0.14 0.07", "O 90 (InZn3) 3.43 0.19 0.30", "O 143 (InGaZn) 3.60 -0.32 0.17", "Zn 66 (4 O) 3.69 -0.14 0.05", "Ga 46 (4 O) 3.77 -0.04 0.11", "In 4 (5 O) 3.81 -0.08 0.31", "Ga 53 (4 O) 3.90 0.15 0.07", "O 100 (GaZn2) 3.92 -0.23 0.14", "O 74 (InGaZn) 3.92 -0.12 0.10"]}, "initial-state_shifts_in_r²SCAN_of_the_cell's_98_O": {"mean_change_from_the_perfect_film_of_the_12_within_4_Å_eV": 0.35, "greatest_eV": {"here": 1.18, "at_the_same_sites_in_the_perfect_film": 0.74}, "number_over_+0.8_eV": {"here": 4, "at_the_same_sites_in_the_perfect_film": 0}}, "rough_addition_to_the_shifts_beside_the_defect_if_it_were_alone,_with_no_background_or_free_carriers,_as_a_point_charge_in_the_film's_calculated_static_permittivity_eV": 0.43, "mean_seconds_for_one_hole_on_16_vCPUs,_with_the_last_two_starting_from_r²SCAN's_orbitals": {"the start in PBEsol": 243, "r²SCAN": 430, "LAK": 423, "HSE06": 2410}, "run_times": ["r²SCAN ground state, with core levels and field gradients, in VASP, 2 runs (170 to 171 atoms): 442 to 694 s each on 16 vCPUs (AMD EPYC, Intel Xeon).", "single points with a core hole in r²SCAN, then LAK, then HSE06, in VASP, 2 runs (170 atoms): 2,527 to 4,489 s each on 16 vCPUs (AMD EPYC, Intel Xeon).", "LAK ground state, with core levels and field gradients, in VASP (170 atoms): 978 s on 16 vCPUs (AMD EPYC).", "HSE06 ground state, with core levels and field gradients, in VASP (170 atoms): 2,706 s on 16 vCPUs (Intel Xeon)."]}